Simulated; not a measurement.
{"material": "amorphous SiO₂/largely crystalline HfO₂ with an oxide layer of 50% B and 50% Bi", "family": "dipole layers between amorphous silica and largely crystalline hafnia", "design": {"dopant": "Bi", "codopant": "B", "share": 50}, "added_cations_1e14_per_cm2": {"B": 3.63, "Bi": 3.63}, "method": "Learned potentials made this structure. NEP89 quenched the two films, and PET-MAD relaxed them, and then, with every mass set to 25 u, melted the middle of the stack at 5000 K, held it at 3200 K for 4.5 ps, cooled it to 1400 K in 9 ps and then to 100 K, and relaxed it. r²SCAN at 500 eV (PAW, Γ point, dipole correction) then relaxed it for up to 12 steps, towards 0.12 eV/Å. Atoms tagged 0 stayed where the potentials put them, and those tagged 2 moved as one body. The undoped stacks' and crystalline oxides' values were calculated beforehand in the DFT code, with the same PAW files. A threshold shift is the vacuum step of a blank, which is the same stack with a layer of HfO₂, less this stack's.", "check_against_measurements": "This method missed its check: for six elements, differences between mean shifts were 0.32 V off, where 0.25 was allowed and predicting no change gives 0.44. That supports a large change's direction, and not its size. The other quantities are unchecked. No measured shift was compared for B. No measured shift was compared for Bi.", "limits": "There is no silicon channel, gate metal or fixed charge, and the layer was put at the interface by hand. The potentials have no explicit long-range electrostatics. PET-MAD's energies favour large dipoles more than r²SCAN's do, so it probably exaggerates differences between layers. The slab's free faces can set its gap. The melt's height is fixed by an assumed volume for each oxide, which the added thickness mostly repeats.", "note": "This is one small glass. Its step scatters from glass to glass by 0.6 to 1.2 V, depending on the layer, so only the mean of many is a prediction. A state's shares are as the DFT code divides it among the atoms, and another division would give other shares.", "zero_of_the_shifts": "The blank only adds HfO₂ to HfO₂, which should shift nothing, yet its vacuum step lies 0.26 ± 0.05 V from that of the stack with no layer, for an unknown cause. So the zero of these shifts is unsure by about that much, and those from the blank were mostly more negative than the measured ones.", "threshold_shift_of_all_cells_V": {"mean": -0.601, "standard_error": 0.066, "cells": 128, "mean_from_the_stack_with_no_layer": -0.336}, "r2SCAN": {"vacuum_step_hafnia_less_silica_eV": -1.689, "slab_gap_eV": 3.487, "highest_filled_state_shares": {"Si": 0.04, "O": 0.89, "Hf": 0.01, "Bi": 0.06, "B": 0.01}, "lowest_empty_state_shares": {"Si": 0.01, "O": 0.43, "Hf": 0.07, "Bi": 0.48, "B": 0.01}, "threshold_shift_V": -0.089, "largest_force_left_eV_per_angstrom": 0.214, "dopants": {"B": {"effective_coordination_number": 2.95, "oxygen_bond_angstrom": 1.368, "share_of_its_oxygens_on_Si": 0.27, "share_of_its_oxygens_on_Hf": 0.45}, "Bi": {"effective_coordination_number": 4.42, "oxygen_bond_angstrom": 2.263, "share_of_its_oxygens_on_Si": 0.12, "share_of_its_oxygens_on_Hf": 0.76}}, "Si_O_Si_bridges": 45, "oxygens_on_one_Si": 6, "O_O_bonds": 0}, "structure_from_the_learned_potentials": {"cell_angstrom": [10.5, 10.5, 29.0], "elements": "Si O O Si O O O O O O O O O O Si O O O O Si O Si O Si O O O Si O O Si O Si Si O O O O O Si O O Si Si Si Si Si O O O O O O Si Si O O O Si Si Si Si O O O O O O Si Si O O O O O Hf O O Hf Hf O O O Hf Hf O Hf O Hf O O Hf O O O O O O O O O O Hf Hf O Hf O Hf Hf Hf O O Hf O O O O O O O O Hf O O O O O O Hf O O Hf O Hf Hf O Hf O Hf Hf Hf O O O O O O Bi O O O O O B B O O Bi O Bi B Bi B O", "tags": "01100000110010110111111101010010011001101110101111100110110000110000011012222112121222122211122222122121112111112111221112112121122211112221212211111111111111111111", "positions_angstrom": [[5.218, 5.362, 7.982], [1.672, 6.783, 11.571], [9.148, 3.073, 9.345], [4.324, 3.213, 6.094], [1.137, 1.319, 5.909], [6.629, 0.207, 6.112], [0.399, 10.289, 8.064], [4.559, 6.758, 7.424], [2.882, 4.986, 9.662], [2.699, 1.625, 12.516], [2.836, 3.386, 5.452], [2.194, 7.564, 6.639], [1.126, 8.563, 9.811], [7.838, 1.337, 8.229], [1.774, 3.813, 9.203], [8.384, 5.476, 9.896], [4.456, 1.588, 6.222], [9.06, 8.912, 9.813], [6.802, 6.978, 11.262], [9.706, 2.935, 13.688], [5.696, 5.391, 9.504], [4.411, 9.83, 9.424], [3.764, 0.406, 10.453], [7.0, 2.93, 12.088], [0.028, 6.51, 5.491], [9.56, 1.592, 14.576], [10.154, 7.907, 7.644], [1.308, 8.363, 11.393], [5.563, 3.87, 5.217], [4.366, 4.037, 7.516], [1.932, 2.957, 11.987], [4.326, 9.26, 6.271], [7.028, 4.199, 5.919], [9.445, 4.628, 9.034], [10.436, 8.975, 12.049], [3.38, 8.829, 8.635], [7.637, 2.713, 6.128], [5.295, 8.859, 10.373], [5.974, 2.466, 13.233], [1.472, 2.885, 6.188], [4.193, 6.582, 11.361], [8.032, 9.476, 12.47], [5.381, 7.69, 11.484], [0.607, 7.782, 6.321], [2.855, 5.699, 11.174], [0.201, 0.11, 6.442], [9.069, 9.669, 11.295], [6.646, 4.468, 11.728], [0.582, 3.031, 12.848], [8.519, 2.939, 12.614], [4.424, 10.402, 13.147], [1.792, 2.91, 7.78], [9.182, 0.542, 6.131], [6.92, 5.537, 10.562], [8.3, 1.747, 9.733], [9.522, 5.233, 7.541], [7.005, 2.111, 10.668], [1.759, 2.706, 10.389], [10.381, 8.952, 8.877], [7.81, 1.194, 6.627], [5.103, 0.162, 6.664], [3.623, 8.076, 7.21], [0.489, 4.773, 9.452], [9.182, 0.714, 10.653], [5.194, 0.178, 8.271], [0.514, 9.245, 5.607], [6.644, 5.122, 7.214], [0.252, 3.848, 5.715], [9.777, 5.136, 5.953], [3.313, 0.221, 12.002], [2.709, 4.395, 12.168], [8.309, 4.967, 5.232], [0.513, 1.86, 17.115], [5.46, 8.505, 21.958], [5.461, 5.786, 21.773], [1.963, 7.04, 23.355], [1.962, 5.787, 21.773], [9.602, 4.245, 14.652], [8.723, 5.89, 19.653], [5.458, 1.785, 23.347], [7.297, 9.836, 20.073], [3.708, 0.492, 23.711], [6.73, 3.077, 16.184], [7.209, 9.622, 22.244], [0.21, 4.378, 22.261], [1.957, 3.26, 21.965], [0.309, 8.923, 18.157], [7.206, 2.932, 23.781], [8.957, 1.785, 23.349], [8.96, 3.263, 21.968], [5.922, 9.906, 17.882], [6.925, 3.225, 18.264], [7.242, 1.934, 19.981], [7.209, 8.187, 23.777], [1.953, 0.536, 21.76], [8.964, 5.791, 21.78], [8.956, 0.538, 21.76], [1.962, 8.507, 21.957], [3.667, 5.902, 17.966], [0.208, 2.931, 23.783], [5.458, 0.534, 21.759], [6.844, 7.14, 19.273], [3.71, 4.375, 22.254], [5.318, 2.343, 15.096], [3.779, 3.465, 15.565], [5.25, 5.793, 19.555], [3.711, 8.188, 23.776], [2.166, 5.684, 19.549], [10.421, 3.418, 18.249], [2.799, 4.978, 16.325], [9.068, 10.103, 18.191], [3.74, 4.5, 20.177], [5.461, 7.038, 23.356], [3.633, 6.424, 15.208], [3.803, 7.191, 20.06], [10.463, 2.229, 19.846], [7.206, 0.49, 23.716], [3.713, 5.743, 23.728], [3.851, 10.084, 19.999], [8.082, 7.413, 16.534], [5.503, 7.526, 16.149], [3.711, 9.623, 22.24], [7.077, 4.622, 20.098], [8.81, 4.66, 18.067], [7.211, 5.744, 23.734], [1.715, 4.304, 18.041], [8.961, 8.509, 21.966], [0.312, 10.014, 20.023], [8.929, 0.893, 19.742], [5.46, 3.259, 21.962], [0.218, 5.744, 23.737], [1.956, 1.785, 23.348], [0.137, 4.982, 19.998], [5.663, 0.61, 19.648], [7.611, 8.602, 18.135], [1.559, 7.395, 18.551], [0.212, 9.625, 22.242], [0.205, 0.49, 23.717], [8.963, 7.042, 23.362], [9.485, 0.839, 16.378], [7.21, 4.377, 22.259], [2.012, 9.98, 17.991], [3.708, 2.932, 23.777], [0.215, 8.188, 23.776], [0.995, 5.325, 15.561], [9.352, 7.658, 18.951], [6.076, 5.056, 17.767], [2.002, 0.988, 19.545], [10.33, 9.437, 16.149], [7.525, 10.172, 16.194], [5.243, 2.135, 18.482], [5.286, 0.536, 15.872], [5.351, 8.214, 13.014], [6.228, 10.402, 16.566], [4.588, 9.144, 13.672], [9.846, 6.571, 14.323], [2.458, 9.327, 12.013], [6.784, 5.822, 15.94], [4.0, 8.761, 14.832], [8.981, 8.478, 14.502], [4.369, 7.529, 15.369], [3.581, 8.412, 18.306], [10.354, 5.413, 14.839], [8.617, 2.07, 17.865]]}, "structure_after_r2SCAN": {"cell_angstrom": [10.5, 10.5, 29.0], "elements": "Si O O Si O O O O O O O O O O Si O O O O Si O Si O Si O O O Si O O Si O Si Si O O O O O Si O O Si Si Si Si Si O O O O O O Si Si O O O Si Si Si Si O O O O O O Si Si O O O O O Hf O O Hf Hf O O O Hf Hf O Hf O Hf O O Hf O O O O O O O O O O Hf Hf O Hf O Hf Hf Hf O O Hf O O O O O O O O Hf O O O O O O Hf O O Hf O Hf Hf O Hf O Hf Hf Hf O O O O O O Bi O O O O O B B O O Bi O Bi B Bi B O", "tags": "01100000110010110111111101010010011001101110101111100110110000110000011012222112121222122211122222122121112111112111221112112121122211112221212211111111111111111111", "positions_angstrom": [[5.218, 5.362, 7.982], [1.709, 6.785, 11.556], [9.262, 3.042, 9.292], [4.324, 3.213, 6.094], [1.137, 1.319, 5.909], [6.629, 0.207, 6.112], [0.399, 10.289, 8.064], [4.559, 6.758, 7.424], [2.917, 5.046, 9.618], [2.649, 1.653, 12.486], [2.836, 3.386, 5.452], [2.194, 7.564, 6.639], [1.129, 8.546, 9.791], [7.838, 1.337, 8.229], [1.818, 3.859, 9.163], [8.396, 5.406, 9.919], [4.456, 1.588, 6.222], [9.054, 8.927, 9.798], [6.851, 6.986, 11.272], [9.737, 2.881, 13.492], [5.705, 5.436, 9.492], [4.421, 9.827, 9.411], [3.789, 0.384, 10.469], [6.997, 2.963, 11.967], [0.028, 6.51, 5.491], [9.671, 1.388, 14.098], [10.154, 7.907, 7.644], [1.325, 8.352, 11.364], [5.563, 3.87, 5.217], [4.366, 4.037, 7.516], [1.984, 3.012, 11.91], [4.326, 9.26, 6.271], [7.028, 4.199, 5.919], [9.484, 4.616, 9.028], [10.429, 8.921, 12.017], [3.38, 8.829, 8.635], [7.637, 2.713, 6.128], [5.377, 8.858, 10.282], [5.985, 2.335, 13.027], [1.472, 2.885, 6.188], [4.23, 6.646, 11.325], [8.034, 9.459, 12.443], [5.436, 7.737, 11.434], [0.607, 7.782, 6.321], [2.914, 5.735, 11.139], [0.201, 0.11, 6.442], [9.054, 9.678, 11.275], [6.551, 4.49, 11.697], [0.58, 3.19, 12.657], [8.5, 3.104, 12.516], [4.329, 10.452, 13.195], [1.792, 2.91, 7.78], [9.182, 0.542, 6.131], [6.921, 5.55, 10.548], [8.362, 1.757, 9.692], [9.522, 5.233, 7.541], [7.045, 2.181, 10.55], [1.858, 2.738, 10.323], [10.381, 8.952, 8.877], [7.81, 1.194, 6.627], [5.103, 0.162, 6.664], [3.623, 8.076, 7.21], [0.526, 4.805, 9.442], [9.201, 0.727, 10.657], [5.194, 0.178, 8.271], [0.514, 9.245, 5.607], [6.644, 5.122, 7.214], [0.252, 3.848, 5.715], [9.777, 5.136, 5.953], [3.275, 0.249, 11.998], [2.807, 4.417, 12.119], [8.309, 4.967, 5.232], [0.927, 1.794, 16.385], [5.978, 8.494, 21.532], [5.979, 5.775, 21.347], [2.481, 7.03, 22.929], [2.48, 5.776, 21.347], [9.686, 3.996, 14.698], [9.248, 5.789, 19.219], [5.976, 1.774, 22.921], [7.819, 9.789, 19.651], [4.226, 0.481, 23.285], [7.062, 2.964, 15.775], [7.727, 9.612, 21.818], [0.728, 4.367, 21.835], [2.475, 3.249, 21.539], [0.819, 8.873, 17.751], [7.725, 2.921, 23.355], [9.475, 1.774, 22.923], [9.478, 3.252, 21.542], [6.366, 9.71, 17.52], [7.419, 3.145, 17.825], [7.746, 1.886, 19.522], [7.727, 8.176, 23.351], [2.471, 0.526, 21.334], [9.482, 5.78, 21.353], [9.475, 0.527, 21.334], [2.48, 8.496, 21.531], [4.092, 5.81, 17.541], [0.726, 2.921, 23.356], [5.976, 0.523, 21.333], [7.366, 7.073, 18.927], [4.228, 4.364, 21.828], [5.574, 2.119, 14.915], [4.073, 3.278, 15.379], [5.757, 5.754, 19.155], [4.229, 8.178, 23.35], [2.654, 5.62, 19.169], [10.924, 3.378, 17.463], [3.131, 4.8, 16.073], [9.588, 10.058, 17.793], [4.268, 4.467, 19.776], [5.979, 7.028, 22.93], [3.646, 6.241, 14.799], [4.324, 7.156, 19.621], [11.0, 2.194, 19.168], [7.725, 0.48, 23.29], [4.231, 5.733, 23.302], [4.35, 10.037, 19.587], [8.239, 7.283, 16.157], [5.629, 7.304, 15.605], [4.229, 9.612, 21.814], [7.577, 4.565, 19.686], [9.246, 4.546, 17.656], [7.729, 5.733, 23.308], [2.303, 4.034, 17.858], [9.479, 8.499, 21.54], [0.815, 9.986, 19.62], [9.467, 0.896, 19.299], [5.978, 3.248, 21.536], [0.736, 5.734, 23.311], [2.475, 1.774, 22.922], [0.642, 5.02, 19.6], [6.165, 0.522, 19.224], [8.134, 8.522, 17.807], [2.055, 7.344, 18.146], [0.73, 9.614, 21.816], [0.723, 0.479, 23.291], [9.481, 7.031, 22.936], [9.877, 0.694, 15.91], [7.728, 4.366, 21.833], [2.469, 9.991, 17.553], [4.226, 2.922, 23.351], [0.733, 8.177, 23.349], [1.068, 4.817, 15.773], [9.866, 7.543, 18.431], [6.52, 4.977, 17.371], [2.498, 1.004, 19.11], [10.704, 9.26, 15.731], [7.969, 9.943, 15.845], [5.732, 1.986, 18.0], [5.714, 0.233, 15.48], [5.378, 8.339, 12.921], [6.664, 10.158, 16.195], [4.55, 9.169, 13.625], [10.268, 6.293, 14.346], [2.426, 9.356, 11.992], [7.002, 5.696, 15.471], [3.916, 8.615, 14.695], [9.289, 8.242, 14.271], [4.406, 7.333, 14.984], [4.063, 8.39, 17.883], [10.528, 5.104, 14.893], [9.061, 1.97, 17.345]]}, "run_times": ["melt and quench of 2 cells with the learned potential PET-MAD, 64 runs (164 atoms): 2,165 to 8,249 s each on 4 vCPUs (AMD EPYC, Intel Xeon).", "r²SCAN relaxation, 128 runs (164 atoms): 113 to 926 s each on 16 vCPUs (AMD EPYC, Intel Xeon).", "HSE06 single point, 4 runs (164 atoms): 850 to 1,168 s each on 16 vCPUs (Intel Xeon)."]}